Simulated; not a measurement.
{"step": "RhH(CO)4* → Rh(CO)4* + H*", "covered_by": "NH*, 6 in the cell, or 6.0 a nm²", "face": "Rh(111)", "about": "Part of a network of reactions for the thermal atomic layer deposition of Rh on itself. The slab was cut from the crystal at rev-vdW-DF2's lattice (a = 3.811 Å), and is 6.6 Å thick, with its lowest 50% of atoms held. In rev-vdW-DF2's tests of this slab with Cl, CO and an adatom, a finer k-mesh than the energies' moved an energy of adsorption by up to 0.01 eV (0.6%), a wider cell (where the site was the same) by 0.04 eV (2.1%), and more held layers by 0.06 eV (3.0%), where the percentages are of those energies' mean size. The clean slab has no moment in rev-vdW-DF2, but r²SCAN+rVV10 has a magnetic state that is 3 meV an atom lower, which isn't used.", "method": "Plane-wave PAW DFT in our DFT code. rev-vdW-DF2 made the structures and vibrations, from starts that learned potentials proposed, and r²SCAN+rVV10, optB88-vdW and RPBE are single points on those structures. optB88-vdW is close kin to rev-vdW-DF2, so their agreement shows little. RPBE has no dispersion, so it binds large fragments too weakly, to the slab and to each other. A star marks what is adsorbed. Energies are electronic, with no zero-point energy unless they say so. PET-MAD ran with D3 dispersion. The slab is Rh64, with its lowest 32 atoms held, in a cell of 1.01 nm² by 25 Å, with a dipole correction. Its k-mesh is 2×2 shifted for structures and 3×3 shifted for energies, which are extrapolated from a Gaussian smearing of 0.2 eV. Each energy had a search for lower electronic states. rev-vdW-DF2's also tested for a magnet, and the other methods have spin only where it found one. In a bond or a structure the slab's atoms are marked (s) and the layer's (l), and z is from the slab's highest atom under the layer alone. Atoms count as bonded within 1.22 times the sum of their covalent radii plus 0.1 Å, and hollows of different stacking aren't told apart. Wavenumbers are with the slab held still, so by the reduced mass the stretch of a bond to one of its atoms is too low, by up to about half where that atom is much the lighter. The layer is held still too, so the stretch of a heavy atom's bond to one of its light atoms can be several times too low. The layer's copies are spectators, and whatever the equation names is added to them. Every structure has that same count, which stay whole on the slab but are arranged anew, and its energy is taken against the layer alone, as its own search arranged it, which needn't be the lowest way. What is added can squeeze the spectators into the rest of a small cell, which can cost more than on a wide face at this coverage. Only a metal atom that is added, bare or in a complex, may bond to spectators, and not if one of its ligands is their like. Any other bond to one counts as another species, and so as another step. Whether such a layer would form, or last at a process's temperature, isn't tested here. Each reactant and product is at its lowest found, in a cell of its own with the whole layer. But RhH(CO)4* was sought by landing the free molecule, so a lower form may lie behind a barrier. A path may pass through such a form, and the values still count from the given one.", "the_layer_alone_in_rev-vdW-DF2": {"copies_by_their_bonds": {"N to 3 Rh": 6}}, "search": "The learned potential PET-MAD began 18 scans and 40 guesses with the bonds half made, tried tops in 64 further arrangements of the spectators, and refined the lowest. A further search put DFT's top on the clean face among the spectators. Another search began from a low pose of RhH(CO)4* that DFT had relaxed. DFT tried only the lowest few paths, and a lower one may exist. Moves between sites, of the spectators too, are taken to be faster than the step.", "known_errors": ["Against 15 barriers of small molecules on Ru, Rh, Ir and NiAl, derived from measurements (three are those of functionals that match molecular beams, one of them RPBE), the mean absolute error was 0.41 eV (46% of the mean size) in rev-vdW-DF2, 0.50 (55%) in r²SCAN+rVV10, 0.35 (39%) in optB88-vdW and 0.16 (18%) in RPBE. On average rev-vdW-DF2 put the 7 from the gas 0.56 eV (77%) too low, the 5 splittings on the surface 0.29 eV (31%) too low and the 3 recombinations 0.28 eV (22%) too high. In rev-vdW-DF2, 29 differences between them of over 0.2 eV (0.87 on average) were 58% off, and 86% had the right sign. So rev-vdW-DF2 missed our pass mark (0.2 eV and 25%, with differences under 50% off and 85% right in sign). RPBE met it. Trends between faces are barely tested. No measured case had a halogen, a precursor or a large ligand, or was on Mo or a silicide.", "In all 26 whole reactions that were checked against tabulated enthalpies (of metal halides, carbonyls and RuO₄), all four methods put the way from the gaseous precursor to the film too far uphill, by a mean 1.6 to 1.9 eV a molecule (47% to 57% of the mean size). Their spread doesn't show this error, and how it's shared among the steps is unknown.", "That check is of clean faces. Among spectators only two values were checked, water's binding among O on Ru and CO's barrier to burning among O on Rh (with 0.44 of a layer, against the measured 0.5), and the mean absolute error was 0.18 eV (20% of the mean size) in rev-vdW-DF2, 0.33 (37%) in r²SCAN+rVV10, 0.18 (21%) in optB88-vdW and 0.27 (30%) in RPBE. These are too few for a pass.", "A lower arrangement may exist. A fragment that is no step's reactant has seldom had such a start.", "Of 161 random states and tops on covered faces, a search twice as long from another seed found one lower by over 0.1 eV for 29 (18%), by 1.12 eV at most, and only a higher one for 25. It found one for 1 of the 2 that had none.", "In 14 random cases with no spin in the narrower cells, VASP's r²SCAN+rVV10 gave the saddles' heights over their two ends within 0.008 eV of this program's on average (1.0% of their mean size), and 0.04 eV at worst."], "outcome": "The top is a saddle that was converged on DFT's forces, with a negative curvature along its mode. DFT relaxations from its two sides gave the structures before and after it. Those could stop at 0.05 eV/Å, so either may be a shelf and no true minimum. The Rh–H distance is already 2.09 Å in the minimum before this saddle, as such a bond is stretched in the reactant too.", "top_above_the_reactants_eV": {"covered": {"rev-vdW-DF2": -0.07, "r²SCAN+rVV10": -0.04, "optB88-vdW": -0.06, "RPBE": -0.03, "range": "0.04 eV, of values near zero (0.03 eV without RPBE)"}, "clean": {"rev-vdW-DF2": 0.04, "r²SCAN+rVV10": 0.05, "optB88-vdW": 0.03, "RPBE": 0.05}}, "top_above_the_free_molecule_eV": {"covered": {"rev-vdW-DF2": -3.0, "r²SCAN+rVV10": -3.62, "optB88-vdW": -2.91, "RPBE": -0.89, "range": "2.73 eV, 105% of their mean size (0.71 eV without RPBE)", "signs": "agree"}, "clean": {"rev-vdW-DF2": -3.7, "r²SCAN+rVV10": -4.35, "optB88-vdW": -3.6, "RPBE": -1.95}}, "rise_of_the_top_from_the_clean_face_eV": {"rev-vdW-DF2": 0.7, "r²SCAN+rVV10": 0.73, "optB88-vdW": 0.7, "RPBE": 1.07, "range": "0.37 eV, 46% of their mean size (0.03 eV without RPBE)", "signs": "agree"}, "entrance": "PET-MAD pressed the molecule through the layer onto the slab and lifted it off in several ways, and DFT relaxed only the highest point of the lowest one or two, with the height of its centre held and springs that keep its bonds from stretching far, which can raise it. A point whose layer then moved by over 0.8 Å is passed over, so the easiest way in may be lower. It lay 4.1 Å from the slab, and at -0.42 eV against the free molecule in rev-vdW-DF2. So no clear barrier over the gas was seen, but the potential may hide one further in.", "rates": {"about": "By transition-state theory, at kT/h over the highest in free energy of the top and the two sides, with no tunnelling, diffusion or count of equivalent paths. Where two fragments meet, a constant is per site, and is to be multiplied by both coverages. The adsorbate's atoms vibrate harmonically on a rigid slab, with imaginary modes and those under 50 cm⁻¹ raised to that, which understates the entropy of what is loosely bound. They leave out the layer's own vibrations and the entropy of its arrangements. The products apart have no energy here, so no rise to them is counted.", "°C": [200, 300, 400], "forward": {"rev-vdW-DF2_zero_point_change_to_the_top_eV": -0.01, "rev-vdW-DF2_prefactor_over_the_top_at_300_°C_per_s": "3.1e+12", "log10_rate_constant_per_s": {"rev-vdW-DF2": [13.0, 13.1, 13.1], "r²SCAN+rVV10": [13.0, 13.0, 12.9], "optB88-vdW": [13.0, 13.1, 13.1], "RPBE": [12.9, 12.9, 12.8], "range": [0.1, 0.2, 0.3], "range_without_RPBE": [0.0, 0.1, 0.2]}}, "from_the_gas": {"about": "Of an ideal gas that is trapped at every collision, and then either leaves or takes this step, on 15 sites a nm². It assumes a free way to where the path begins, which may be a ready hole in the layer, so the real chance may be orders of magnitude lower.", "collisions_per_site_and_s_at_10_Pa": [5500.0, 5000.0, 4600.0], "log10_chance_per_collision_if_the_way_in_is_free": {"rev-vdW-DF2": [0.0, 0.0, 0.0], "r²SCAN+rVV10": [0.0, 0.0, 0.0], "optB88-vdW": [0.0, 0.0, 0.0], "RPBE": [0.0, 0.0, -0.2], "range": [0.0, 0.0, 0.2], "range_without_RPBE": [0.0, 0.0, 0.0]}}}, "in_rev-vdW-DF2": {"apart": {"RhH(CO)4*": "Rh to 3 Rh; C to 1 Rh (×3); H to 3 Rh", "H*": "H to 3 Rh"}, "along_the_path": {"before": {"eV_against_the_top_on_the_structures_mesh": -0.01, "parting_Rh1–H10_Å": 2.09, "bonded": "Rh to 3 Rh; C to 1 Rh (×3); H to 2 Rh"}, "top": {"eV_against_the_top_on_the_structures_mesh": 0.0, "parting_Rh1–H10_Å": 2.35, "bonded": "Rh to 3 Rh; C to 1 Rh (×3); H to 2 Rh"}, "after": {"eV_against_the_top_on_the_structures_mesh": -0.07, "parting_Rh1–H10_Å": 3.08, "bonded": "Rh to 3 Rh; C to 1 Rh (×3); H to 3 Rh"}}, "at_the_top": {"bonds_to_the_slab_Å": {"Rh1–Rh(s)": [2.67, 2.68, 2.81], "C2–Rh(s)": [2.0], "C6–Rh(s)": [1.98], "C8–Rh(s)": [2.06], "H10–Rh(s)": [1.69, 1.81]}, "own_bonds_Å": {"Rh1–C2": 2.09, "C2–O3": 1.18, "Rh1–C4": 1.89, "C4–O5": 1.15, "Rh1–C6": 2.02, "C6–O7": 1.19, "Rh1–C8": 2.02, "C8–O9": 1.18}, "bader_charge_e": -0.75, "bader_charges_e": {"Rh1": 0.41, "C2": 0.81, "O3": -1.12, "C4": 0.97, "O5": -1.11, "C6": 0.84, "O7": -1.12, "C8": 0.81, "O9": -1.12}, "work_function_eV": {"the_layer_alone": 3.56, "with_it": 4.83}, "wavenumbers_cm-1": "123i 46 52 74 79 83 97 107 147 208 216 240 306 337 348 367 374 388 401 451 455 470 504 533 912 1400 1753 1758 1785 2007", "to_the_nearest_spectators_Å": ["H10–N(l) 2.62", "O9–N(l) 2.94", "C6–N(l) 2.97"], "structure_Å": "Rh1 0.00 0.00 2.20; C2 -1.97 -0.65 1.92; O3 -2.86 -0.94 2.63; C4 -0.07 -0.07 4.08; O5 -0.12 -0.09 5.23; C6 -0.02 2.01 1.95; O7 -0.05 2.88 2.76; C8 2.01 -0.08 2.00; O9 2.95 -0.05 2.73; H10 0.74 -1.90 1.01; Rh(s) -1.39 -0.64 0.00; Rh(s) 0.07 1.74 -0.01; Rh(s) 1.51 -0.56 0.07; Rh(s) 0.05 -2.94 -0.13; N(l) 0.07 -4.42 1.17; N(l) 4.05 -2.23 1.10; N(l) -2.58 3.27 1.12"}}, "notes": ["On the clean face, the Rh–H distance is already 2.10 Å in the minimum before the saddle, which is past what counts as a bond. ", "Where a top lies below the reactants or the products, the barrier is only the rise to the higher of those."], "doubts": ["Some of these results are doubtful; see the notes after them."], "notes_on_the_results": {"doubts": ["RhH(CO)4* is 0.22 eV higher in rev-vdW-DF2 in the lowest pose found with no bond past the usual limit.", "In rev-vdW-DF2 1 of 6 starts of RhH(CO)4* didn't stay as they were. The lowest of those became RhH(CO)3* + CO*, 0.51 eV below the given state, which may be short-lived.", "On PET-MAD 18 of 56 starts of RhH(CO)4* broke up, so it may split where it reaches the slab, as most of those starts put it in a ready hole in the layer. Its state is only the lowest that stayed whole.", "RhH(CO)4* on the clean face is 0.26 eV higher in rev-vdW-DF2 in the lowest pose found with no bond past the usual limit.", "In rev-vdW-DF2 3 of 5 starts of RhH(CO)4* on the clean face didn't stay as they were. The lowest of those became RhH(CO)3* + CO*, 0.46 eV below the given state, which may be short-lived.", "On PET-MAD 87 of 112 starts of RhH(CO)4* on the clean face broke up, so it may split as it lands. Its state is only the lowest that stayed whole."]}, "run_times": ["a search for a fragment's layers with the learned potential PET-MAD (104 atoms): 1,187 s on 16 vCPUs (AMD EPYC).", "anneals by molecular dynamics, and relaxations with a learned potential, and not DFT (76 atoms): 93 s on one shared H100.", "relaxations with a learned potential, and not DFT (76 atoms): 1 s on one shared H100.", "rev-vdW-DF2 relaxation of a slab in our DFT code, 5 runs (76 atoms): 37 to 50 s each on 16 vCPUs (AMD EPYC).", "rev-vdW-DF2 single point on a slab in our DFT code, with a search for lower electronic states, 4 runs (76 to 86 atoms): 21 to 450 s each on 16 vCPUs (AMD EPYC).", "a search for a fragment's poses with the learned potential PET-MAD (74 atoms): 1,387 s on 16 vCPUs (AMD EPYC).", "a search for a step's saddles with the learned potential PET-MAD, 4 runs (74 to 86 atoms): 492 to 2,003 s each on 16 vCPUs (AMD EPYC, Intel Xeon).", "a search for a fragment's poses among spectators with the learned potential PET-MAD (86 atoms): 670 s on 16 vCPUs (AMD EPYC).", "rev-vdW-DF2 search for a saddle and its ends in our DFT code, with the learned potential PET-MAD choosing the steps, 5 runs (86 atoms): 257 to 1,177 s each on 16 vCPUs (AMD EPYC, Intel Xeon).", "r²SCAN+rVV10 single point on a slab in our DFT code, with a search for lower electronic states, 2 runs (76 to 86 atoms): 159 to 167 s each on 16 vCPUs (AMD EPYC).", "optB88-vdW single point on a slab in our DFT code, with a search for lower electronic states, 2 runs (76 to 86 atoms): 49 to 52 s each on 16 vCPUs (AMD EPYC).", "RPBE single point on a slab in our DFT code, with a search for lower electronic states, 2 runs (76 to 86 atoms): 45 to 175 s each on 16 vCPUs (AMD EPYC, Intel Xeon).", "rev-vdW-DF2 force constants of an adsorbate by finite differences in our DFT code, 2 runs (86 atoms): 424 to 714 s each on 16 vCPUs (AMD EPYC)."]}